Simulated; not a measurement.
{"material": "amorphous Hf₀.₇Si₀.₃O₁.₄₅N₀.₃₆ on GaN", "family": "amorphous insulators on GaN and silicon carbide", "design": {"channel": "GaN", "host": "Hf", "guest": "Si", "share": 0.3, "nitrogen": 0.2}, "what": "one periodic stack of amorphous Hf₀.₇Si₀.₃O₁.₄₅N₀.₃₆ and GaN(0001), with two interfaces", "formula": "Ga120Hf28H18N136O65Si12", "method": "Quenched from the melt with the learned potential PET-MAD, and partly relaxed in r²SCAN with the channel's inner planes held. The barriers use this stack's line-up, HSE06 edges for the channel, and dielectric-dependent PBE0 edges for the vibrating glass. The channel is two mirrored halves, whose backs are capped with hydrogen and face each other across a gap.", "check_against_measurements": {"summary": "Barriers for holes were compared with 18 photoemission values from three groups, mostly of simple oxides on GaN. A change of insulator within one group's values was 0.63 eV off, against 1.03 eV for predicting no change, but among the metal oxides alone it was hardly better than predicting no change. Barriers for electrons failed the same check (1.6 eV off, no better than no change), and oxynitrides, the interface's own dipole and the other properties are unchecked.", "properties": {"barrier for holes": {"bar": "missed, with an error in a change of 0.63 eV, where 0.5 was allowed and predicting no change gives 1.03", "least_change_taken_as_resolved": "0.65 eV"}}, "failed": {"barrier for electrons": "an error in a change of 1.63 eV, against a bar of 0.50 and 1.60 for predicting no change"}}, "known_limit": "Against 12 measured cases on GaN and SiC, ten of this method's conduction edges were within about 0.8 eV, as often high as low. MgO's was about 3 eV too low, and that of an oxide of Al and Ti 1.5 eV too high. So a change in the barrier for electrons between insulators was no better than predicting none.", "caveats": ["By our own rule, a cell is partly crystallised if its cations' strongest Bragg peak is over half a perfect crystal's. Glassy ones have 0.15 to 0.4 of it, and some lie between.", "The hybrid's gaps of these glasses can miss those of real films by about 2 eV either way. Silica's is 9.9 eV against a measured 8.9 (Afanas'ev and Stesmans, 2000), and MgO's barriers on GaN are 2.3 eV for holes and 0.1 for electrons, against a measured 1.2 and 2.8 (Supardan and colleagues, 2019)."], "against_photoemission": "This very pair wasn't compared. In the check's HfO₂ on GaN, the barrier for holes is 0.31 eV above the median of 2 series of measurements (whose values span 1.3 eV). Nitrogen moves the valence edge, and this design may miss by another amount.", "quench_ps": 13.8, "partly_crystallised": false, "strongest_bragg_peak_of_the_cations": 0.187, "barriers_ev": {"electrons": 1.811, "holes": 0.304}, "r2scan_gap_at_one_k_point_ev": 1.655, "largest_force_left_ev_angstrom": 0.077, "structure_from_learned_potential": {"lattice_angstrom": [[9.567, 5.524, 0.0], [-9.567, 5.524, 0.0], [0.0, 0.0, 45.164]], "sites_fractional": [["Ga", 0.0035, 0.5015, 0.6202], ["Ga", 0.1634, 0.8312, 0.6201], ["Ga", 0.9954, 0.9997, 0.622], ["Ga", 0.1698, 0.3365, 0.6189], ["Ga", 0.3358, 0.6722, 0.6241], ["Ga", 0.3322, 0.1686, 0.6212], ["Ga", 0.5026, 0.5021, 0.6212], ["Ga", 0.6649, 0.8343, 0.6181], ["Ga", 0.5016, 0.0019, 0.6203], ["Ga", 0.6623, 0.3322, 0.622], ["Ga", 0.8321, 0.6655, 0.6225], ["Ga", 0.8374, 0.1746, 0.6205], ["N", 0.1678, 0.6667, 0.6071], ["N", 0.3322, 0.9996, 0.6075], ["N", 0.1633, 0.166, 0.6067], ["N", 0.3369, 0.5067, 0.6078], ["N", 0.4979, 0.8344, 0.6063], ["N", 0.499, 0.3342, 0.6063], ["N", 0.6682, 0.6673, 0.6066], ["N", 0.8321, 0.0047, 0.6069], ["N", 0.6679, 0.1698, 0.6071], ["N", 0.8343, 0.4989, 0.6089], ["N", 0.9967, 0.8317, 0.607], ["N", 0.005, 0.339, 0.6055], ["Ga", 0.1675, 0.6666, 0.5637], ["Ga", 0.3332, 0.0001, 0.5639], ["Ga", 0.1661, 0.1661, 0.5636], ["Ga", 0.3345, 0.5019, 0.5641], ["Ga", 0.4988, 0.833, 0.5634], ["Ga", 0.4998, 0.3334, 0.5636], ["Ga", 0.667, 0.6661, 0.5635], ["Ga", 0.8339, 0.0012, 0.5636], ["Ga", 0.667, 0.1673, 0.5638], ["Ga", 0.8333, 0.4999, 0.5643], ["Ga", 0.9992, 0.8329, 0.5639], ["Ga", 0.0007, 0.3342, 0.5628], ["N", 0.0, 0.5, 0.5496], ["N", 0.1667, 0.8333, 0.5496], ["N", 0.0, 0.0, 0.5496], ["N", 0.1667, 0.3333, 0.5496], ["N", 0.3333, 0.6667, 0.5496], ["N", 0.3333, 0.1667, 0.5496], ["N", 0.5, 0.5, 0.5496], ["N", 0.6667, 0.8333, 0.5496], ["N", 0.5, 0.0, 0.5496], ["N", 0.6667, 0.3333, 0.5496], ["N", 0.8333, 0.6667, 0.5496], ["N", 0.8333, 0.1667, 0.5496], ["Ga", 0.0, 0.5, 0.5062], ["Ga", 0.1667, 0.8333, 0.5062], ["Ga", 0.0, 0.0, 0.5062], ["Ga", 0.1667, 0.3333, 0.5062], ["Ga", 0.3333, 0.6667, 0.5062], ["Ga", 0.3333, 0.1667, 0.5062], ["Ga", 0.5, 0.5, 0.5062], ["Ga", 0.6667, 0.8333, 0.5062], ["Ga", 0.5, 0.0, 0.5062], ["Ga", 0.6667, 0.3333, 0.5062], ["Ga", 0.8333, 0.6667, 0.5062], ["Ga", 0.8333, 0.1667, 0.5062], ["N", 0.1667, 0.6667, 0.4921], ["N", 0.3333, 1.0, 0.4921], ["N", 0.1667, 0.1667, 0.4921], ["N", 0.3333, 0.5, 0.4921], ["N", 0.5, 0.8333, 0.4921], ["N", 0.5, 0.3333, 0.4921], ["N", 0.6667, 0.6667, 0.4921], ["N", 0.8333, 1.0, 0.4921], ["N", 0.6667, 0.1667, 0.4921], ["N", 0.8333, 0.5, 0.4921], ["N", 0.0, 0.8333, 0.4921], ["N", 1.0, 0.3333, 0.4921], ["Ga", 0.1667, 0.6667, 0.4487], ["Ga", 0.3333, 1.0, 0.4487], ["Ga", 0.1667, 0.1667, 0.4487], ["Ga", 0.3333, 0.5, 0.4487], ["Ga", 0.5, 0.8333, 0.4487], ["Ga", 0.5, 0.3333, 0.4487], ["Ga", 0.6667, 0.6667, 0.4487], ["Ga", 0.8333, 1.0, 0.4487], ["Ga", 0.6667, 0.1667, 0.4487], ["Ga", 0.8333, 0.5, 0.4487], ["Ga", 0.0, 0.8333, 0.4487], ["Ga", 1.0, 0.3333, 0.4487], ["N", 0.0, 0.5, 0.4345], ["N", 0.1667, 0.8333, 0.4345], ["N", 0.0, 0.0, 0.4345], ["N", 0.1667, 0.3333, 0.4345], ["N", 0.3333, 0.6667, 0.4345], ["N", 0.3333, 0.1667, 0.4345], ["N", 0.5, 0.5, 0.4345], ["N", 0.6667, 0.8333, 0.4345], ["N", 0.5, 0.0, 0.4345], ["N", 0.6667, 0.3333, 0.4345], ["N", 0.8333, 0.6667, 0.4345], ["N", 0.8333, 0.1667, 0.4345], ["Ga", 0.0, 0.5, 0.3912], ["Ga", 0.1667, 0.8333, 0.3912], ["Ga", 0.0, 0.0, 0.3912], ["Ga", 0.1667, 0.3333, 0.3912], ["Ga", 0.3333, 0.6667, 0.3912], ["Ga", 0.3333, 0.1667, 0.3912], ["Ga", 0.5, 0.5, 0.3912], ["Ga", 0.6667, 0.8333, 0.3912], ["Ga", 0.5, 0.0, 0.3912], ["Ga", 0.6667, 0.3333, 0.3912], ["Ga", 0.8333, 0.6667, 0.3912], ["Ga", 0.8333, 0.1667, 0.3912], ["N", 0.1667, 0.6667, 0.377], ["N", 0.3333, 1.0, 0.377], ["N", 0.1667, 0.1667, 0.377], ["N", 0.3333, 0.5, 0.377], ["N", 0.5, 0.8333, 0.377], ["N", 0.5, 0.3333, 0.377], ["N", 0.6667, 0.6667, 0.377], ["N", 0.8333, 1.0, 0.377], ["N", 0.6667, 0.1667, 0.377], ["N", 0.8333, 0.5, 0.377], ["N", 0.0, 0.8333, 0.377], ["N", 1.0, 0.3333, 0.377], ["H", 0.3333, 1.0, 0.3545], ["H", 0.1667, 0.1667, 0.3545], ["H", 0.3333, 0.5, 0.3545], ["H", 0.5, 0.8333, 0.3545], ["H", 0.6667, 0.6667, 0.3545], ["H", 0.6667, 0.1667, 0.3545], ["H", 0.8333, 0.5, 0.3545], ["H", 0.0, 0.8333, 0.3545], ["H", 1.0, 0.3333, 0.3545], ["Ga", 0.9982, 0.4963, 0.0005], ["Ga", 0.1605, 0.8308, 0.9983], ["Ga", 0.9996, 0.9988, 0.9989], ["Ga", 0.1649, 0.3306, 0.9998], ["Ga", 0.3295, 0.6613, 0.0004], ["Ga", 0.3402, 0.1626, 0.9993], ["Ga", 0.4944, 0.4926, 0.9993], ["Ga", 0.6659, 0.8316, 0.0073], ["Ga", 0.4961, 0.9902, 0.9986], ["Ga", 0.6675, 0.3294, 0.0026], ["Ga", 0.8321, 0.665, 0.9986], ["Ga", 0.831, 0.1649, 0.9982], ["N", 0.1623, 0.6647, 0.0141], ["N", 0.3309, 0.992, 0.0134], ["N", 0.1705, 0.1634, 0.0125], ["N", 0.3322, 0.4964, 0.0142], ["N", 0.4974, 0.8275, 0.0151], ["N", 0.5007, 0.3313, 0.0147], ["N", 0.6639, 0.6618, 0.013], ["N", 0.8331, 0.9998, 0.0141], ["N", 0.6618, 0.1582, 0.0138], ["N", 0.8327, 0.4999, 0.0139], ["N", 0.9949, 0.8304, 0.0141], ["N", 0.9966, 0.3302, 0.0147], ["Ga", 0.1657, 0.6668, 0.0572], ["Ga", 0.3327, 0.9985, 0.0569], ["Ga", 0.1677, 0.1664, 0.0566], ["Ga", 0.333, 0.4995, 0.0573], ["Ga", 0.498, 0.8329, 0.0584], ["Ga", 0.4995, 0.3327, 0.0577], ["Ga", 0.6665, 0.6641, 0.0578], ["Ga", 0.8355, 0.0023, 0.0579], ["Ga", 0.6661, 0.1647, 0.0572], ["Ga", 0.8341, 0.5006, 0.0575], ["Ga", 0.9999, 0.833, 0.057], ["Ga", 0.9997, 0.3333, 0.0574], ["N", 0.0, 0.5, 0.0717], ["N", 0.1667, 0.8333, 0.0717], ["N", 0.0, 0.0, 0.0717], ["N", 0.1667, 0.3333, 0.0717], ["N", 0.3333, 0.6667, 0.0717], ["N", 0.3333, 0.1667, 0.0717], ["N", 0.5, 0.5, 0.0717], ["N", 0.6667, 0.8333, 0.0717], ["N", 0.5, 0.0, 0.0717], ["N", 0.6667, 0.3333, 0.0717], ["N", 0.8333, 0.6667, 0.0717], ["N", 0.8333, 0.1667, 0.0717], ["Ga", 0.0, 0.5, 0.115], ["Ga", 0.1667, 0.8333, 0.115], ["Ga", 0.0, 0.0, 0.115], ["Ga", 0.1667, 0.3333, 0.115], ["Ga", 0.3333, 0.6667, 0.115], ["Ga", 0.3333, 0.1667, 0.115], ["Ga", 0.5, 0.5, 0.115], ["Ga", 0.6667, 0.8333, 0.115], ["Ga", 0.5, 0.0, 0.115], ["Ga", 0.6667, 0.3333, 0.115], ["Ga", 0.8333, 0.6667, 0.115], ["Ga", 0.8333, 0.1667, 0.115], ["N", 0.1667, 0.6667, 0.1292], ["N", 0.3333, 1.0, 0.1292], ["N", 0.1667, 0.1667, 0.1292], ["N", 0.3333, 0.5, 0.1292], ["N", 0.5, 0.8333, 0.1292], ["N", 0.5, 0.3333, 0.1292], ["N", 0.6667, 0.6667, 0.1292], ["N", 0.8333, 1.0, 0.1292], ["N", 0.6667, 0.1667, 0.1292], ["N", 0.8333, 0.5, 0.1292], ["N", 0.0, 0.8333, 0.1292], ["N", 1.0, 0.3333, 0.1292], ["Ga", 0.1667, 0.6667, 0.1725], ["Ga", 0.3333, 1.0, 0.1725], ["Ga", 0.1667, 0.1667, 0.1725], ["Ga", 0.3333, 0.5, 0.1725], ["Ga", 0.5, 0.8333, 0.1725], ["Ga", 0.5, 0.3333, 0.1725], ["Ga", 0.6667, 0.6667, 0.1725], ["Ga", 0.8333, 1.0, 0.1725], ["Ga", 0.6667, 0.1667, 0.1725], ["Ga", 0.8333, 0.5, 0.1725], ["Ga", 0.0, 0.8333, 0.1725], ["Ga", 1.0, 0.3333, 0.1725], ["N", 0.0, 0.5, 0.1867], ["N", 0.1667, 0.8333, 0.1867], ["N", 0.0, 0.0, 0.1867], ["N", 0.1667, 0.3333, 0.1867], ["N", 0.3333, 0.6667, 0.1867], ["N", 0.3333, 0.1667, 0.1867], ["N", 0.5, 0.5, 0.1867], ["N", 0.6667, 0.8333, 0.1867], ["N", 0.5, 0.0, 0.1867], ["N", 0.6667, 0.3333, 0.1867], ["N", 0.8333, 0.6667, 0.1867], ["N", 0.8333, 0.1667, 0.1867], ["Ga", 0.0, 0.5, 0.23], ["Ga", 0.1667, 0.8333, 0.23], ["Ga", 0.0, 0.0, 0.23], ["Ga", 0.1667, 0.3333, 0.23], ["Ga", 0.3333, 0.6667, 0.23], ["Ga", 0.3333, 0.1667, 0.23], ["Ga", 0.5, 0.5, 0.23], ["Ga", 0.6667, 0.8333, 0.23], ["Ga", 0.5, 0.0, 0.23], ["Ga", 0.6667, 0.3333, 0.23], ["Ga", 0.8333, 0.6667, 0.23], ["Ga", 0.8333, 0.1667, 0.23], ["N", 0.1667, 0.6667, 0.2442], ["N", 0.3333, 1.0, 0.2442], ["N", 0.1667, 0.1667, 0.2442], ["N", 0.3333, 0.5, 0.2442], ["N", 0.5, 0.8333, 0.2442], ["N", 0.5, 0.3333, 0.2442], ["N", 0.6667, 0.6667, 0.2442], ["N", 0.8333, 1.0, 0.2442], ["N", 0.6667, 0.1667, 0.2442], ["N", 0.8333, 0.5, 0.2442], ["N", 0.0, 0.8333, 0.2442], ["N", 1.0, 0.3333, 0.2442], ["H", 0.3333, 1.0, 0.2668], ["H", 0.1667, 0.1667, 0.2668], ["H", 0.3333, 0.5, 0.2668], ["H", 0.5, 0.8333, 0.2668], ["H", 0.6667, 0.6667, 0.2668], ["H", 0.6667, 0.1667, 0.2668], ["H", 0.8333, 0.5, 0.2668], ["H", 0.0, 0.8333, 0.2668], ["H", 1.0, 0.3333, 0.2668], ["O", 0.324, 0.8569, 0.9113], ["Hf", 0.9699, 0.8392, 0.932], ["O", 0.7292, 0.8796, 0.8496], ["O", 0.4951, 0.9736, 0.7739], ["N", 0.3327, 0.7093, 0.6658], ["O", 0.9685, 0.7187, 0.7715], ["O", 0.7605, 0.6771, 0.8434], ["O", 0.8423, 0.1755, 0.9583], ["O", 0.7628, 0.5174, 0.8874], ["O", 0.5254, 0.4147, 0.841], ["O", 0.1751, 0.1628, 0.7109], ["N", 0.0845, 0.9721, 0.8912], ["Si", 0.3596, 0.1093, 0.8384], ["Hf", 0.8349, 0.5071, 0.93], ["Si", 0.8394, 0.5921, 0.8564], ["N", 0.0058, 0.9108, 0.8129], ["O", 0.264, 0.9307, 0.8336], ["O", 0.5553, 0.1183, 0.9175], ["Hf", 0.3616, 0.4349, 0.825], ["Hf", 0.8, 0.8157, 0.6848], ["O", 0.9663, 0.0978, 0.8426], ["Hf", 0.0489, 0.6126, 0.7502], ["N", 0.0833, 0.1724, 0.763], ["Si", 0.3619, 0.5847, 0.7517], ["O", 0.5649, 0.3491, 0.918], ["O", 0.8244, 0.6562, 0.9562], ["Hf", 0.2098, 0.8929, 0.8795], ["Hf", 0.0874, 0.7807, 0.8101], ["Hf", 0.3288, 0.2535, 0.7493], ["N", 0.5019, 0.1711, 0.8163], ["Si", 0.0242, 0.3456, 0.6753], ["O", 0.0227, 0.4141, 0.8542], ["Hf", 0.6449, 0.9402, 0.7539], ["O", 0.1674, 0.354, 0.8065], ["O", 0.0058, 0.6798, 0.9135], ["O", 0.2125, 0.7768, 0.7747], ["O", 0.2525, 0.3958, 0.8641], ["O", 0.5628, 0.8716, 0.9051], ["O", 0.6878, 0.1417, 0.8605], ["Si", 0.4887, 0.115, 0.7814], ["O", 0.4251, 0.3582, 0.7859], ["N", 0.3199, 0.1664, 0.6626], ["N", 0.479, 0.3166, 0.7132], ["N", 0.3666, 0.1091, 0.8758], ["Hf", 0.5074, 0.156, 0.6917], ["O", 0.8071, 0.8022, 0.8992], ["O", 0.5263, 0.0132, 0.6616], ["O", 0.8813, 0.2378, 0.6589], ["N", 0.1696, 0.7138, 0.7152], ["O", 0.6692, 0.939, 0.8015], ["Hf", 0.1547, 0.0035, 0.6842], ["Hf", 0.8054, 0.7028, 0.7499], ["O", 0.1447, 0.3326, 0.9604], ["Hf", 0.175, 0.6646, 0.9349], ["O", 0.0503, 0.5118, 0.6668], ["O", 0.4936, 0.643, 0.8416], ["Hf", 0.9233, 0.8827, 0.8569], ["Hf", 0.611, 0.7407, 0.8846], ["O", 0.129, 0.8189, 0.9579], ["O", 0.7978, 0.6429, 0.6636], ["O", 0.312, 0.9956, 0.7049], ["Si", 0.1771, 0.6873, 0.6789], ["Hf", 0.0394, 0.3313, 0.7735], ["O", 0.6374, 0.3255, 0.6626], ["Hf", 0.6422, 0.7341, 0.8096], ["O", 0.492, 0.4717, 0.9594], ["Hf", 0.9997, 0.314, 0.935], ["N", 0.7919, 0.435, 0.8372], ["Hf", 0.519, 0.854, 0.6865], ["Hf", 0.3302, 0.8954, 0.7411], ["O", 0.6846, 0.3275, 0.9611], ["Hf", 0.6907, 0.4786, 0.6961], ["Si", 0.4646, 0.4278, 0.9257], ["O", 0.9102, 0.4025, 0.754], ["O", 0.8862, 0.272, 0.8088], ["Si", 0.1211, 0.4029, 0.8797], ["O", 0.1375, 0.7992, 0.6615], ["O", 0.1662, 0.3501, 0.6612], ["O", 0.4026, 0.155, 0.9608], ["O", 0.9766, 0.9746, 0.9591], ["N", 0.2632, 0.1916, 0.8336], ["O", 0.7293, 0.9307, 0.7105], ["N", 0.1446, 0.5106, 0.9071], ["Hf", 0.2168, 0.19, 0.8822], ["O", 0.5174, 0.5598, 0.9041], ["O", 0.19, 0.5239, 0.7571], ["Si", 0.5426, 0.224, 0.9424], ["O", 0.8173, 0.3352, 0.9079], ["O", 0.4416, 0.6107, 0.7844], ["O", 0.3128, 0.6669, 0.9611], ["O", 0.5302, 0.9962, 0.7183], ["O", 0.7065, 0.2824, 0.7128], ["O", 0.6895, 0.5884, 0.7869], ["Si", 0.4911, 0.9441, 0.9242], ["Hf", 0.0925, 0.1175, 0.8084], ["N", 0.8139, 0.1411, 0.7504], ["O", 0.5078, 0.9525, 0.9592], ["O", 0.3513, 0.4578, 0.7304], ["O", 0.4947, 0.4873, 0.662], ["O", 0.0166, 0.2939, 0.7089], ["N", 0.9735, 0.9664, 0.6628], ["O", 0.7234, 0.8173, 0.7653], ["O", 0.4408, 0.7437, 0.7349], ["O", 0.0464, 0.2433, 0.8955], ["O", 0.0297, 0.5514, 0.8041], ["Hf", 0.6623, 0.2846, 0.8803], ["O", 0.6745, 0.6432, 0.7132], ["Si", 0.9367, 0.4242, 0.8267], ["Hf", 0.9597, 0.097, 0.7256], ["Hf", 0.344, 0.3478, 0.686], ["O", 0.8541, 0.5698, 0.7248], ["O", 0.9887, 0.495, 0.957], ["O", 0.3163, 0.2994, 0.9164], ["Si", 0.7637, 0.2638, 0.7447], ["Hf", 0.7767, 0.0772, 0.8332], ["N", 0.3464, 0.0841, 0.7612], ["Hf", 0.616, 0.3932, 0.8073], ["N", 0.0094, 0.7265, 0.8541], ["O", 0.6447, 0.8188, 0.6593], ["O", 0.9421, 0.8905, 0.7211], ["O", 0.6427, 0.2537, 0.7692]]}, "structure_after_r2scan": {"lattice_angstrom": [[9.567, 5.524, 0.0], [-9.567, 5.524, 0.0], [0.0, 0.0, 45.164]], "sites_fractional": [["Ga", 0.0046, 0.5022, 0.6206], ["Ga", 0.1644, 0.8314, 0.6204], ["Ga", 0.9962, 0.9999, 0.6227], ["Ga", 0.1712, 0.3372, 0.6192], ["Ga", 0.3367, 0.6729, 0.6247], ["Ga", 0.334, 0.17, 0.6217], ["Ga", 0.5032, 0.5024, 0.6214], ["Ga", 0.6659, 0.8348, 0.6183], ["Ga", 0.5029, 0.003, 0.6205], ["Ga", 0.6633, 0.3329, 0.6224], ["Ga", 0.833, 0.6658, 0.6229], ["Ga", 0.8387, 0.1752, 0.6211], ["N", 0.1688, 0.6671, 0.6073], ["N", 0.3332, 0.0002, 0.6077], ["N", 0.1646, 0.1668, 0.607], ["N", 0.3377, 0.5073, 0.6079], ["N", 0.4988, 0.8351, 0.6066], ["N", 0.5005, 0.3352, 0.6065], ["N", 0.6693, 0.6678, 0.6068], ["N", 0.8332, 0.0054, 0.6071], ["N", 0.6696, 0.1708, 0.6073], ["N", 0.8353, 0.4994, 0.609], ["N", 0.9979, 0.832, 0.6073], ["N", 0.0059, 0.3397, 0.6058], ["Ga", 0.1676, 0.6667, 0.5639], ["Ga", 0.3333, 0.0002, 0.5641], ["Ga", 0.1662, 0.1661, 0.564], ["Ga", 0.3346, 0.5021, 0.5643], ["Ga", 0.4988, 0.8331, 0.5637], ["Ga", 0.4999, 0.3335, 0.5638], ["Ga", 0.6671, 0.6661, 0.5637], ["Ga", 0.8341, 0.0014, 0.5639], ["Ga", 0.6672, 0.1675, 0.564], ["Ga", 0.8334, 0.5, 0.5645], ["Ga", 0.9992, 0.833, 0.5642], ["Ga", 0.0008, 0.3343, 0.5631], ["N", 0.0, 0.5, 0.5496], ["N", 0.1667, 0.8333, 0.5496], ["N", 0.0, 0.0, 0.5496], ["N", 0.1667, 0.3333, 0.5496], ["N", 0.3333, 0.6667, 0.5496], ["N", 0.3333, 0.1667, 0.5496], ["N", 0.5, 0.5, 0.5496], ["N", 0.6667, 0.8333, 0.5496], ["N", 0.5, 0.0, 0.5496], ["N", 0.6667, 0.3333, 0.5496], ["N", 0.8333, 0.6667, 0.5496], ["N", 0.8333, 0.1667, 0.5496], ["Ga", 0.0, 0.5, 0.5062], ["Ga", 0.1667, 0.8333, 0.5062], ["Ga", 0.0, 0.0, 0.5062], ["Ga", 0.1667, 0.3333, 0.5062], ["Ga", 0.3333, 0.6667, 0.5062], ["Ga", 0.3333, 0.1667, 0.5062], ["Ga", 0.5, 0.5, 0.5062], ["Ga", 0.6667, 0.8333, 0.5062], ["Ga", 0.5, 0.0, 0.5062], ["Ga", 0.6667, 0.3333, 0.5062], ["Ga", 0.8333, 0.6667, 0.5062], ["Ga", 0.8333, 0.1667, 0.5062], ["N", 0.1667, 0.6667, 0.4921], ["N", 0.3333, 1.0, 0.4921], ["N", 0.1667, 0.1667, 0.4921], ["N", 0.3333, 0.5, 0.4921], ["N", 0.5, 0.8333, 0.4921], ["N", 0.5, 0.3333, 0.4921], ["N", 0.6667, 0.6667, 0.4921], ["N", 0.8333, 1.0, 0.4921], ["N", 0.6667, 0.1667, 0.4921], ["N", 0.8333, 0.5, 0.4921], ["N", 0.0, 0.8333, 0.4921], ["N", 1.0, 0.3333, 0.4921], ["Ga", 0.1667, 0.6667, 0.4487], ["Ga", 0.3333, 1.0, 0.4487], ["Ga", 0.1667, 0.1667, 0.4487], ["Ga", 0.3333, 0.5, 0.4487], ["Ga", 0.5, 0.8333, 0.4487], ["Ga", 0.5, 0.3333, 0.4487], ["Ga", 0.6667, 0.6667, 0.4487], ["Ga", 0.8333, 1.0, 0.4487], ["Ga", 0.6667, 0.1667, 0.4487], ["Ga", 0.8333, 0.5, 0.4487], ["Ga", 0.0, 0.8333, 0.4487], ["Ga", 1.0, 0.3333, 0.4487], ["N", 0.0, 0.5, 0.4345], ["N", 0.1667, 0.8333, 0.4345], ["N", 0.0, 0.0, 0.4345], ["N", 0.1667, 0.3333, 0.4345], ["N", 0.3333, 0.6667, 0.4345], ["N", 0.3333, 0.1667, 0.4345], ["N", 0.5, 0.5, 0.4345], ["N", 0.6667, 0.8333, 0.4345], ["N", 0.5, 0.0, 0.4345], ["N", 0.6667, 0.3333, 0.4345], ["N", 0.8333, 0.6667, 0.4345], ["N", 0.8333, 0.1667, 0.4345], ["Ga", 0.0, 0.5, 0.3912], ["Ga", 0.1667, 0.8333, 0.3912], ["Ga", 0.0, 0.0, 0.3912], ["Ga", 0.1667, 0.3333, 0.3912], ["Ga", 0.3333, 0.6667, 0.3912], ["Ga", 0.3333, 0.1667, 0.3912], ["Ga", 0.5, 0.5, 0.3912], ["Ga", 0.6667, 0.8333, 0.3912], ["Ga", 0.5, 0.0, 0.3912], ["Ga", 0.6667, 0.3333, 0.3912], ["Ga", 0.8333, 0.6667, 0.3912], ["Ga", 0.8333, 0.1667, 0.3912], ["N", 0.1667, 0.6667, 0.377], ["N", 0.3333, 1.0, 0.377], ["N", 0.1667, 0.1667, 0.377], ["N", 0.3333, 0.5, 0.377], ["N", 0.5, 0.8333, 0.377], ["N", 0.5, 0.3333, 0.377], ["N", 0.6667, 0.6667, 0.377], ["N", 0.8333, 1.0, 0.377], ["N", 0.6667, 0.1667, 0.377], ["N", 0.8333, 0.5, 0.377], ["N", 0.0, 0.8333, 0.377], ["N", 1.0, 0.3333, 0.377], ["H", 0.3333, 1.0, 0.3545], ["H", 0.1667, 0.1667, 0.3545], ["H", 0.3333, 0.5, 0.3545], ["H", 0.5, 0.8333, 0.3545], ["H", 0.6667, 0.6667, 0.3545], ["H", 0.6667, 0.1667, 0.3545], ["H", 0.8333, 0.5, 0.3545], ["H", 0.0, 0.8333, 0.3545], ["H", 1.0, 0.3333, 0.3545], ["Ga", 0.9995, 0.4984, 0.0], ["Ga", 0.1615, 0.8326, 0.9986], ["Ga", 0.0004, 0.0, 0.9993], ["Ga", 0.1654, 0.3323, 0.9994], ["Ga", 0.3304, 0.6632, 0.0005], ["Ga", 0.3414, 0.1646, 0.9992], ["Ga", 0.4949, 0.4941, 0.9994], ["Ga", 0.6664, 0.8337, 0.0067], ["Ga", 0.4974, 0.9926, 0.9986], ["Ga", 0.6684, 0.3317, 0.0024], ["Ga", 0.8332, 0.6671, 0.9984], ["Ga", 0.8322, 0.1672, 0.9981], ["N", 0.1631, 0.6662, 0.0142], ["N", 0.3324, 0.9943, 0.0136], ["N", 0.1717, 0.1654, 0.0125], ["N", 0.3327, 0.4977, 0.0143], ["N", 0.4982, 0.8295, 0.0152], ["N", 0.5018, 0.3331, 0.0149], ["N", 0.6646, 0.6637, 0.013], ["N", 0.8338, 0.0016, 0.0142], ["N", 0.6629, 0.1606, 0.0138], ["N", 0.8341, 0.5019, 0.0139], ["N", 0.9956, 0.8317, 0.0143], ["N", 0.9978, 0.3326, 0.0146], ["Ga", 0.1656, 0.6668, 0.0571], ["Ga", 0.3329, 0.9988, 0.0568], ["Ga", 0.168, 0.1669, 0.0564], ["Ga", 0.3329, 0.4994, 0.0572], ["Ga", 0.4982, 0.8331, 0.0583], ["Ga", 0.4996, 0.3329, 0.0576], ["Ga", 0.6666, 0.6645, 0.0575], ["Ga", 0.8353, 0.0024, 0.0578], ["Ga", 0.6662, 0.165, 0.057], ["Ga", 0.8344, 0.5009, 0.0573], ["Ga", 0.9998, 0.833, 0.057], ["Ga", 0.9998, 0.3336, 0.0572], ["N", 0.0, 0.5, 0.0717], ["N", 0.1667, 0.8333, 0.0717], ["N", 0.0, 0.0, 0.0717], ["N", 0.1667, 0.3333, 0.0717], ["N", 0.3333, 0.6667, 0.0717], ["N", 0.3333, 0.1667, 0.0717], ["N", 0.5, 0.5, 0.0717], ["N", 0.6667, 0.8333, 0.0717], ["N", 0.5, 0.0, 0.0717], ["N", 0.6667, 0.3333, 0.0717], ["N", 0.8333, 0.6667, 0.0717], ["N", 0.8333, 0.1667, 0.0717], ["Ga", 0.0, 0.5, 0.115], ["Ga", 0.1667, 0.8333, 0.115], ["Ga", 0.0, 0.0, 0.115], ["Ga", 0.1667, 0.3333, 0.115], ["Ga", 0.3333, 0.6667, 0.115], ["Ga", 0.3333, 0.1667, 0.115], ["Ga", 0.5, 0.5, 0.115], ["Ga", 0.6667, 0.8333, 0.115], ["Ga", 0.5, 0.0, 0.115], ["Ga", 0.6667, 0.3333, 0.115], ["Ga", 0.8333, 0.6667, 0.115], ["Ga", 0.8333, 0.1667, 0.115], ["N", 0.1667, 0.6667, 0.1292], ["N", 0.3333, 1.0, 0.1292], ["N", 0.1667, 0.1667, 0.1292], ["N", 0.3333, 0.5, 0.1292], ["N", 0.5, 0.8333, 0.1292], ["N", 0.5, 0.3333, 0.1292], ["N", 0.6667, 0.6667, 0.1292], ["N", 0.8333, 1.0, 0.1292], ["N", 0.6667, 0.1667, 0.1292], ["N", 0.8333, 0.5, 0.1292], ["N", 0.0, 0.8333, 0.1292], ["N", 1.0, 0.3333, 0.1292], ["Ga", 0.1667, 0.6667, 0.1725], ["Ga", 0.3333, 1.0, 0.1725], ["Ga", 0.1667, 0.1667, 0.1725], ["Ga", 0.3333, 0.5, 0.1725], ["Ga", 0.5, 0.8333, 0.1725], ["Ga", 0.5, 0.3333, 0.1725], ["Ga", 0.6667, 0.6667, 0.1725], ["Ga", 0.8333, 1.0, 0.1725], ["Ga", 0.6667, 0.1667, 0.1725], ["Ga", 0.8333, 0.5, 0.1725], ["Ga", 0.0, 0.8333, 0.1725], ["Ga", 1.0, 0.3333, 0.1725], ["N", 0.0, 0.5, 0.1867], ["N", 0.1667, 0.8333, 0.1867], ["N", 0.0, 0.0, 0.1867], ["N", 0.1667, 0.3333, 0.1867], ["N", 0.3333, 0.6667, 0.1867], ["N", 0.3333, 0.1667, 0.1867], ["N", 0.5, 0.5, 0.1867], ["N", 0.6667, 0.8333, 0.1867], ["N", 0.5, 0.0, 0.1867], ["N", 0.6667, 0.3333, 0.1867], ["N", 0.8333, 0.6667, 0.1867], ["N", 0.8333, 0.1667, 0.1867], ["Ga", 0.0, 0.5, 0.23], ["Ga", 0.1667, 0.8333, 0.23], ["Ga", 0.0, 0.0, 0.23], ["Ga", 0.1667, 0.3333, 0.23], ["Ga", 0.3333, 0.6667, 0.23], ["Ga", 0.3333, 0.1667, 0.23], ["Ga", 0.5, 0.5, 0.23], ["Ga", 0.6667, 0.8333, 0.23], ["Ga", 0.5, 0.0, 0.23], ["Ga", 0.6667, 0.3333, 0.23], ["Ga", 0.8333, 0.6667, 0.23], ["Ga", 0.8333, 0.1667, 0.23], ["N", 0.1667, 0.6667, 0.2442], ["N", 0.3333, 1.0, 0.2442], ["N", 0.1667, 0.1667, 0.2442], ["N", 0.3333, 0.5, 0.2442], ["N", 0.5, 0.8333, 0.2442], ["N", 0.5, 0.3333, 0.2442], ["N", 0.6667, 0.6667, 0.2442], ["N", 0.8333, 1.0, 0.2442], ["N", 0.6667, 0.1667, 0.2442], ["N", 0.8333, 0.5, 0.2442], ["N", 0.0, 0.8333, 0.2442], ["N", 1.0, 0.3333, 0.2442], ["H", 0.3333, 1.0, 0.2668], ["H", 0.1667, 0.1667, 0.2668], ["H", 0.3333, 0.5, 0.2668], ["H", 0.5, 0.8333, 0.2668], ["H", 0.6667, 0.6667, 0.2668], ["H", 0.6667, 0.1667, 0.2668], ["H", 0.8333, 0.5, 0.2668], ["H", 0.0, 0.8333, 0.2668], ["H", 1.0, 0.3333, 0.2668], ["O", 0.3275, 0.864, 0.9118], ["Hf", 0.9709, 0.846, 0.9314], ["O", 0.734, 0.8879, 0.8506], ["O", 0.4987, 0.9751, 0.7747], ["N", 0.3355, 0.71, 0.6665], ["O", 0.9754, 0.732, 0.7707], ["O", 0.7603, 0.683, 0.845], ["O", 0.8445, 0.1812, 0.9585], ["O", 0.7648, 0.5247, 0.8879], ["O", 0.5283, 0.4225, 0.8401], ["O", 0.1777, 0.1635, 0.7109], ["N", 0.0893, 0.9793, 0.8915], ["Si", 0.363, 0.1147, 0.8384], ["Hf", 0.8384, 0.514, 0.9295], ["Si", 0.8408, 0.5972, 0.8566], ["N", 0.0037, 0.9146, 0.8138], ["O", 0.2645, 0.9372, 0.8336], ["O", 0.5583, 0.1222, 0.9182], ["Hf", 0.3644, 0.4429, 0.8238], ["Hf", 0.8001, 0.8152, 0.685], ["O", 0.9721, 0.1048, 0.8431], ["Hf", 0.0474, 0.6149, 0.7508], ["N", 0.0843, 0.1722, 0.7628], ["Si", 0.3612, 0.5855, 0.7525], ["O", 0.5659, 0.3536, 0.9181], ["O", 0.8266, 0.6598, 0.9566], ["Hf", 0.2121, 0.8989, 0.8795], ["Hf", 0.089, 0.7867, 0.8099], ["Hf", 0.3306, 0.251, 0.7494], ["N", 0.5074, 0.1748, 0.8172], ["Si", 0.0271, 0.3476, 0.6756], ["O", 0.0278, 0.4244, 0.8538], ["Hf", 0.6462, 0.9412, 0.7542], ["O", 0.1667, 0.354, 0.8062], ["O", 0.0102, 0.6884, 0.9139], ["O", 0.2146, 0.7781, 0.7753], ["O", 0.2559, 0.4043, 0.8635], ["O", 0.5658, 0.8758, 0.9056], ["O", 0.6933, 0.1465, 0.8614], ["Si", 0.493, 0.1164, 0.7824], ["O", 0.4292, 0.3597, 0.7852], ["N", 0.3251, 0.1684, 0.6632], ["N", 0.4825, 0.32, 0.7133], ["N", 0.3713, 0.1155, 0.876], ["Hf", 0.5089, 0.157, 0.6922], ["O", 0.8102, 0.8087, 0.9003], ["O", 0.5265, 0.0144, 0.6617], ["O", 0.8842, 0.236, 0.6597], ["N", 0.1713, 0.7149, 0.7158], ["O", 0.6789, 0.9459, 0.8019], ["Hf", 0.1601, 0.0056, 0.684], ["Hf", 0.8064, 0.7061, 0.75], ["O", 0.1445, 0.3362, 0.9602], ["Hf", 0.1793, 0.672, 0.9348], ["O", 0.0523, 0.5128, 0.6671], ["O", 0.4984, 0.651, 0.842], ["Hf", 0.9269, 0.8898, 0.8572], ["Hf", 0.6141, 0.7458, 0.8845], ["O", 0.1314, 0.8229, 0.9586], ["O", 0.8007, 0.6443, 0.6638], ["O", 0.3131, 0.9976, 0.7062], ["Si", 0.1803, 0.6891, 0.6795], ["Hf", 0.0402, 0.3316, 0.7728], ["O", 0.6408, 0.3265, 0.6629], ["Hf", 0.6491, 0.7411, 0.8105], ["O", 0.4911, 0.4717, 0.9597], ["Hf", 1.0, 0.3196, 0.9346], ["N", 0.7923, 0.4382, 0.8382], ["Hf", 0.5235, 0.8585, 0.6866], ["Hf", 0.3322, 0.8947, 0.7418], ["O", 0.6861, 0.3334, 0.9612], ["Hf", 0.6929, 0.4786, 0.6965], ["Si", 0.4665, 0.4324, 0.9256], ["O", 0.9116, 0.4042, 0.7545], ["O", 0.8885, 0.2769, 0.8091], ["Si", 0.1253, 0.4118, 0.8792], ["O", 0.1418, 0.8016, 0.6619], ["O", 0.1683, 0.3514, 0.6613], ["O", 0.4059, 0.1593, 0.9611], ["O", 0.9766, 0.9768, 0.9597], ["N", 0.2676, 0.1976, 0.8334], ["O", 0.7251, 0.9269, 0.7107], ["N", 0.1461, 0.5175, 0.9072], ["Hf", 0.2199, 0.1973, 0.8813], ["O", 0.5222, 0.5677, 0.9051], ["O", 0.1904, 0.5256, 0.7579], ["Si", 0.5451, 0.2295, 0.9423], ["O", 0.8165, 0.3397, 0.9082], ["O", 0.4377, 0.6063, 0.7856], ["O", 0.3123, 0.668, 0.9614], ["O", 0.5315, 0.9967, 0.7187], ["O", 0.7066, 0.2836, 0.7135], ["O", 0.6977, 0.595, 0.7882], ["Si", 0.4944, 0.9494, 0.9244], ["Hf", 0.095, 0.1218, 0.8085], ["N", 0.8178, 0.1432, 0.7504], ["O", 0.509, 0.9518, 0.9595], ["O", 0.3519, 0.46, 0.7307], ["O", 0.4931, 0.4882, 0.6621], ["O", 0.0237, 0.3003, 0.7094], ["N", 0.9757, 0.9679, 0.6637], ["O", 0.7171, 0.8131, 0.7657], ["O", 0.4401, 0.7454, 0.7368], ["O", 0.0495, 0.2526, 0.8953], ["O", 0.0254, 0.5585, 0.8041], ["Hf", 0.6637, 0.2898, 0.8796], ["O", 0.6758, 0.6431, 0.7132], ["Si", 0.9371, 0.4293, 0.8266], ["Hf", 0.9636, 0.0993, 0.725], ["Hf", 0.3459, 0.3532, 0.687], ["O", 0.8537, 0.5695, 0.7261], ["O", 0.9918, 0.5002, 0.9571], ["O", 0.3178, 0.3062, 0.9158], ["Si", 0.7663, 0.2652, 0.745], ["Hf", 0.7816, 0.0838, 0.8337], ["N", 0.3503, 0.0857, 0.7624], ["Hf", 0.6172, 0.3972, 0.8067], ["N", 0.0106, 0.7327, 0.8544], ["O", 0.6481, 0.8216, 0.6593], ["O", 0.9379, 0.8911, 0.7219], ["O", 0.647, 0.2547, 0.7699]]}, "definitions": "The barrier for holes is the channel's valence edge less the insulator's, and that for electrons is the insulator's conduction edge less the channel's. By our own rule, the glass's valence edge passes over one filled level for every 20 anions, which in oxides usually puts it 0.2 to 0.7 eV under the highest, and with nitrogen can put it further. Its conduction edge passes over up to as many empty levels that are spread over fewer than ten atoms.", "run_times": ["r²SCAN and HSE06 on the channel's crystal (4 atoms): 11 s on 16 vCPUs (Intel Xeon).", "melt, quench and vibrations of the glass with PET-MAD, 6 runs (104 atoms): 2,120 to 2,513 s each on 4 vCPUs (AMD EPYC).", "r²SCAN relaxation of the glass in the DFT code, 6 runs (104 atoms): 270 to 1,382 s each on 16 vCPUs (Intel Xeon).", "levels of the glass in the DFT code, once with HSE06 and twice with dielectric-dependent PBE0, 6 runs (104 atoms): 652 to 1,276 s each on 16 vCPUs (Intel Xeon).", "melt and quench of the insulator on the channel with PET-MAD, 10 runs (289 atoms): 601 to 1,875 s each on 16 vCPUs (AMD EPYC, Intel Xeon).", "r²SCAN relaxation of the stack in the DFT code, 10 runs (379 atoms): 541 to 1,577 s each on 16 vCPUs (Intel Xeon)."]}